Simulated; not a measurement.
{"material": "amorphous SiO₂/largely crystalline HfO₂ with an oxide layer of 50% Hg and 50% Zr", "family": "dipole layers between amorphous silica and largely crystalline hafnia", "design": {"dopant": "Zr", "codopant": "Hg", "share": 50}, "added_cations_1e14_per_cm2": {"Hg": 3.63, "Zr": 3.63}, "method": "Learned potentials made this structure. NEP89 quenched the two films, and PET-MAD relaxed them, and then, with every mass set to 25 u, melted the middle of the stack at 5000 K, held it at 3200 K for 4.5 ps, cooled it to 1400 K in 9 ps and then to 100 K, and relaxed it. r²SCAN at 500 eV (PAW, Γ point, dipole correction) then relaxed it for up to 12 steps, towards 0.12 eV/Å. Atoms tagged 0 stayed where the potentials put them, and those tagged 2 moved as one body. The undoped stacks' and crystalline oxides' values were calculated beforehand in the DFT code, with the same PAW files. A threshold shift is the vacuum step of a blank, which is the same stack with a layer of HfO₂, less this stack's.", "check_against_measurements": "This method missed its check: for six elements, differences between mean shifts were 0.32 V off, where 0.25 was allowed and predicting no change gives 0.44. That supports a large change's direction, and not its size. The other quantities are unchecked. No measured shift was compared for Hg. No measured shift was compared for Zr.", "limits": "There is no silicon channel, gate metal or fixed charge, and the layer was put at the interface by hand. The potentials have no explicit long-range electrostatics. PET-MAD's energies favour large dipoles more than r²SCAN's do, so it probably exaggerates differences between layers. The slab's free faces can set its gap. The melt's height is fixed by an assumed volume for each oxide, which the added thickness mostly repeats.", "note": "This is one small glass. Its step scatters from glass to glass by 0.6 to 1.2 V, depending on the layer, so only the mean of many is a prediction. A state's shares are as the DFT code divides it among the atoms, and another division would give other shares.", "zero_of_the_shifts": "The blank only adds HfO₂ to HfO₂, which should shift nothing, yet its vacuum step lies 0.26 ± 0.05 V from that of the stack with no layer, for an unknown cause. So the zero of these shifts is unsure by about that much, and those from the blank were mostly more negative than the measured ones.", "r2SCAN": {"vacuum_step_hafnia_less_silica_eV": -0.549, "slab_gap_eV": 1.497, "highest_filled_state_shares": {"O": 0.95, "Si": 0.0, "Hf": 0.05, "Zr": 0.0, "Hg": 0.0}, "lowest_empty_state_shares": {"O": 0.49, "Si": 0.02, "Hf": 0.01, "Zr": 0.01, "Hg": 0.47}, "threshold_shift_V": -0.68, "largest_force_left_eV_per_angstrom": 0.901, "dopants": {"Hg": {"effective_coordination_number": 2.84, "oxygen_bond_angstrom": 2.135, "share_of_its_oxygens_on_Si": 0.6, "share_of_its_oxygens_on_Hf": 0.2}, "Zr": {"effective_coordination_number": 5.12, "oxygen_bond_angstrom": 2.072, "share_of_its_oxygens_on_Si": 0.26, "share_of_its_oxygens_on_Hf": 0.63}}, "Si_O_Si_bridges": 41, "oxygens_on_one_Si": 14, "O_O_bonds": 0}, "structure_from_the_learned_potentials": {"cell_angstrom": [10.5, 10.5, 29.0], "elements": "O Si O O Si Si O O O O O Si O Si O Si O O Si O O O O Si Si O Si O Si O Si O O O Si Si O O Si O O O Si O Si O Si Si Si O O O Si Si O O O Si O O O O O O O Si O O O O O O O O O Hf Hf O O O O O O O O Hf O O O O O O O Hf O O O O O O Hf Hf O O O O Hf O Hf Hf O O O Hf Hf O O O O Hf O O O Hf O Hf O O O Hf Hf Hf O Hf O Hf O Hf Hf Hf Hf O O Hf O O O O Zr O Zr Zr O O Hg Hg O Zr O Hg O O O Hg", "tags": "10000011001001100010110110111100101010111001000100110000111000100000101021221112222212211222121221111221111112211112122111212222222222111122111111111111111111111111", "positions_angstrom": [[8.991, 9.408, 9.68], [5.124, 1.172, 6.259], [5.323, 3.706, 8.597], [8.865, 1.651, 5.962], [7.66, 2.62, 6.481], [10.136, 1.412, 6.932], [7.724, 3.426, 17.426], [3.673, 0.292, 10.607], [8.237, 4.099, 6.229], [4.528, 6.225, 8.603], [5.782, 8.869, 16.61], [8.641, 9.618, 8.089], [7.549, 8.554, 5.238], [4.511, 1.48, 11.371], [3.455, 2.69, 11.655], [0.167, 6.698, 8.623], [8.772, 8.165, 7.387], [3.753, 8.69, 9.064], [2.812, 9.974, 9.474], [9.89, 0.076, 7.811], [9.812, 3.961, 10.226], [5.052, 1.171, 12.876], [0.75, 8.021, 7.827], [4.432, 9.719, 16.52], [9.224, 10.315, 16.545], [2.434, 0.303, 8.123], [5.819, 7.565, 11.513], [3.147, 8.729, 16.696], [2.417, 3.628, 10.855], [3.34, 4.574, 9.988], [5.025, 7.752, 8.648], [9.002, 6.321, 5.419], [5.788, 1.843, 10.362], [10.246, 2.674, 7.961], [10.262, 10.162, 10.504], [6.013, 2.256, 8.794], [10.046, 9.8, 12.062], [3.163, 4.462, 7.2], [10.481, 2.637, 9.582], [1.396, 4.614, 11.633], [4.239, 7.277, 11.68], [3.552, 1.296, 5.879], [1.809, 5.321, 6.898], [1.037, 7.376, 15.257], [9.44, 5.14, 6.447], [1.423, 5.681, 8.451], [2.34, 0.419, 6.513], [10.441, 5.19, 11.125], [8.935, 7.883, 5.779], [7.305, 10.165, 7.365], [1.313, 9.711, 10.127], [9.577, 5.469, 12.416], [4.047, 4.688, 8.592], [1.264, 8.144, 6.278], [5.156, 1.198, 7.897], [0.493, 4.634, 6.177], [6.106, 7.827, 9.865], [4.629, 1.411, 14.462], [9.975, 1.257, 10.254], [9.471, 5.82, 7.925], [0.996, 1.225, 6.107], [10.416, 8.448, 5.374], [10.442, 6.603, 10.233], [2.024, 6.709, 6.031], [6.22, 2.295, 5.769], [6.49, 9.203, 6.316], [7.465, 2.416, 8.085], [5.609, 8.139, 7.172], [6.158, 8.947, 12.32], [2.268, 9.375, 5.991], [1.573, 2.662, 9.864], [5.518, 10.246, 5.582], [4.308, 4.99, 23.712], [0.06, 2.84, 14.662], [6.792, 10.239, 21.945], [8.267, 3.239, 23.332], [9.333, 6.638, 19.58], [5.47, 8.587, 19.844], [0.154, 3.396, 17.394], [1.542, 3.236, 21.946], [4.31, 8.488, 23.709], [6.789, 3.24, 21.949], [9.514, 3.248, 21.744], [4.31, 1.489, 23.71], [0.128, 6.93, 17.896], [5.677, 4.99, 22.239], [4.267, 10.241, 21.752], [4.366, 6.052, 14.933], [8.315, 7.499, 14.407], [1.542, 6.736, 21.948], [1.868, 1.484, 23.76], [9.562, 1.491, 23.698], [8.006, 6.517, 17.793], [0.429, 4.986, 22.231], [2.543, 3.155, 18.121], [7.122, 8.49, 23.76], [1.867, 4.984, 23.761], [5.41, 3.262, 18.147], [2.982, 8.34, 19.944], [2.804, 1.566, 19.997], [1.288, 1.52, 18.467], [0.432, 8.485, 22.229], [4.264, 6.741, 21.754], [5.424, 4.939, 20.155], [7.566, 0.506, 18.777], [7.502, 4.078, 14.466], [6.598, 1.691, 17.478], [4.732, 0.353, 17.714], [6.795, 8.177, 18.182], [0.432, 1.485, 22.228], [7.123, 1.488, 23.759], [2.67, 6.652, 18.04], [0.019, 1.294, 20.061], [9.172, 10.242, 19.676], [4.041, 3.163, 19.656], [1.868, 8.487, 23.76], [10.03, 9.646, 15.319], [6.791, 6.739, 21.95], [1.545, 10.236, 21.943], [1.437, 4.901, 18.326], [8.079, 5.151, 19.966], [2.952, 4.948, 19.792], [9.56, 4.991, 23.705], [8.037, 5.779, 13.541], [9.562, 8.487, 23.7], [8.268, 6.737, 23.333], [4.262, 3.244, 21.754], [9.515, 6.74, 21.744], [7.12, 4.989, 23.762], [3.013, 3.235, 23.338], [8.268, 10.237, 23.33], [5.679, 1.488, 22.238], [9.518, 10.24, 21.744], [3.014, 10.235, 23.336], [0.214, 8.555, 20.032], [6.802, 4.901, 18.564], [8.409, 8.951, 16.984], [4.121, 6.637, 19.64], [3.014, 6.735, 23.338], [5.68, 8.489, 22.238], [4.001, 10.382, 19.693], [6.746, 6.36, 12.117], [0.322, 5.242, 19.981], [1.599, 8.416, 18.54], [4.284, 10.448, 15.07], [10.214, 10.456, 17.884], [8.375, 1.172, 16.257], [2.028, 4.932, 16.25], [1.735, 2.928, 15.668], [8.2, 8.406, 19.708], [2.81, 6.735, 15.9], [9.617, 7.369, 15.946], [5.512, 6.508, 18.154], [2.251, 10.26, 18.572], [3.131, 8.62, 12.753], [5.305, 4.256, 15.142], [1.623, 1.197, 16.473], [9.091, 3.486, 15.827], [5.32, 1.454, 20.138], [1.3, 9.723, 14.144], [5.774, 2.035, 15.474], [9.431, 5.418, 15.487], [3.407, 2.472, 14.537], [8.105, 9.342, 12.439]]}, "structure_after_r2SCAN": {"cell_angstrom": [10.5, 10.5, 29.0], "elements": "O Si O O Si Si O O O O O Si O Si O Si O O Si O O O O Si Si O Si O Si O Si O O O Si Si O O Si O O O Si O Si O Si Si Si O O O Si Si O O O Si O O O O O O O Si O O O O O O O O O Hf Hf O O O O O O O O Hf O O O O O O O Hf O O O O O O Hf Hf O O O O Hf O Hf Hf O O O Hf Hf O O O O Hf O O O Hf O Hf O O O Hf Hf Hf O Hf O Hf O Hf Hf Hf Hf O O Hf O O O O Zr O Zr Zr O O Hg Hg O Zr O Hg O O O Hg", "tags": "10000011001001100010110110111100101010111001000100110000111000100000101021221112222212211222121221111221111112211112122111212222222222111122111111111111111111111111", "positions_angstrom": [[8.996, 9.401, 9.69], [5.124, 1.172, 6.259], [5.323, 3.706, 8.597], [8.865, 1.651, 5.962], [7.66, 2.62, 6.481], [10.136, 1.412, 6.932], [6.95, 3.175, 17.114], [3.6, 0.316, 10.559], [8.237, 4.099, 6.229], [4.528, 6.225, 8.603], [5.002, 8.558, 15.983], [8.641, 9.618, 8.089], [7.549, 8.554, 5.238], [4.441, 1.501, 11.271], [3.469, 2.766, 11.576], [0.167, 6.698, 8.623], [8.772, 8.165, 7.387], [3.753, 8.69, 9.064], [2.78, 9.941, 9.449], [9.89, 0.076, 7.811], [9.783, 3.93, 10.18], [4.829, 1.099, 12.792], [0.75, 8.021, 7.827], [3.694, 9.452, 16.035], [8.427, 10.059, 16.131], [2.434, 0.303, 8.123], [5.729, 7.514, 11.422], [2.364, 8.512, 15.97], [2.382, 3.678, 10.814], [3.296, 4.648, 9.974], [5.025, 7.752, 8.648], [9.002, 6.321, 5.419], [5.778, 1.827, 10.356], [10.246, 2.674, 7.961], [10.275, 10.126, 10.516], [6.013, 2.256, 8.794], [10.091, 9.732, 12.091], [3.163, 4.462, 7.2], [10.481, 2.606, 9.574], [1.332, 4.611, 11.628], [4.092, 7.439, 11.637], [3.552, 1.296, 5.879], [1.809, 5.321, 6.898], [0.231, 7.316, 14.806], [9.44, 5.14, 6.447], [1.423, 5.681, 8.451], [2.34, 0.419, 6.513], [10.378, 5.167, 11.078], [8.935, 7.883, 5.779], [7.305, 10.165, 7.365], [1.301, 9.652, 10.118], [9.41, 5.392, 12.305], [4.047, 4.688, 8.592], [1.264, 8.144, 6.278], [5.156, 1.198, 7.897], [0.493, 4.634, 6.177], [6.11, 7.852, 9.839], [4.105, 1.373, 14.242], [10.011, 1.228, 10.285], [9.471, 5.82, 7.925], [0.996, 1.225, 6.107], [10.416, 8.448, 5.374], [10.42, 6.598, 10.229], [2.024, 6.709, 6.031], [6.22, 2.295, 5.769], [6.49, 9.203, 6.316], [7.465, 2.416, 8.085], [5.609, 8.139, 7.172], [6.131, 8.84, 12.275], [2.268, 9.375, 5.991], [1.575, 2.683, 9.834], [5.518, 10.246, 5.582], [3.501, 4.759, 23.226], [-0.654, 2.679, 14.246], [5.985, 10.008, 21.458], [7.46, 3.008, 22.845], [8.486, 6.362, 19.149], [4.624, 8.378, 19.336], [-0.622, 2.989, 16.939], [0.735, 3.005, 21.459], [3.503, 8.257, 23.222], [5.982, 3.009, 21.462], [8.708, 3.017, 21.258], [3.503, 1.258, 23.223], [-0.662, 6.646, 17.46], [4.87, 4.759, 21.752], [3.46, 10.01, 21.265], [3.324, 5.842, 14.202], [7.704, 7.203, 13.976], [0.735, 6.505, 21.461], [1.061, 1.253, 23.273], [8.755, 1.26, 23.211], [7.191, 6.332, 17.275], [-0.378, 4.756, 21.744], [1.731, 2.887, 17.555], [6.315, 8.259, 23.274], [1.06, 4.753, 23.274], [4.539, 3.131, 17.678], [2.136, 8.108, 19.492], [1.996, 1.309, 19.468], [0.509, 1.217, 17.975], [-0.375, 8.254, 21.742], [3.457, 6.51, 21.267], [4.579, 4.744, 19.654], [6.776, 0.061, 18.282], [6.704, 3.76, 13.939], [5.722, 1.506, 17.301], [3.946, 0.003, 17.254], [5.972, 8.016, 17.725], [-0.375, 1.254, 21.741], [6.316, 1.257, 23.272], [1.866, 6.46, 17.54], [-0.762, 1.031, 19.508], [8.397, 9.942, 19.235], [3.205, 2.949, 19.179], [1.061, 8.256, 23.273], [9.151, 9.43, 14.831], [5.984, 6.508, 21.463], [0.738, 10.006, 21.456], [0.624, 4.67, 17.89], [7.21, 4.936, 19.475], [2.111, 4.718, 19.275], [8.754, 4.76, 23.218], [7.72, 5.43, 13.217], [8.755, 8.257, 23.214], [7.461, 6.506, 22.846], [3.455, 3.014, 21.268], [8.708, 6.509, 21.257], [6.313, 4.758, 23.276], [2.206, 3.004, 22.852], [7.462, 10.007, 22.843], [4.872, 1.258, 21.751], [8.711, 10.009, 21.257], [2.208, 10.004, 22.849], [-0.62, 8.316, 19.573], [5.95, 4.717, 18.061], [7.569, 8.71, 16.501], [3.312, 6.42, 19.167], [2.207, 6.504, 22.852], [4.873, 8.259, 21.751], [3.183, 10.11, 19.222], [6.416, 6.13, 11.855], [-0.516, 4.97, 19.484], [0.737, 8.177, 18.128], [3.468, 10.318, 14.58], [9.505, 10.048, 17.405], [7.742, 0.993, 15.906], [1.061, 4.732, 15.781], [1.047, 2.726, 15.221], [7.379, 8.126, 19.237], [1.947, 6.46, 15.421], [8.725, 7.086, 15.662], [4.684, 6.349, 17.662], [1.511, 9.967, 17.987], [3.699, 8.799, 13.088], [4.897, 4.668, 14.064], [0.901, 0.862, 15.838], [8.357, 3.048, 15.554], [4.57, 1.231, 19.5], [0.775, 9.6, 14.328], [5.172, 1.608, 15.377], [8.567, 5.091, 15.18], [2.866, 2.397, 14.245], [8.093, 9.267, 12.48]]}, "run_times": ["melt and quench of 2 cells with the learned potential PET-MAD, 64 runs (164 atoms): 2,432 to 6,068 s each on 4 vCPUs (AMD EPYC, Intel Xeon).", "r²SCAN relaxation, 117 runs (164 atoms): 139 to 2,108 s each on 16 vCPUs (AMD EPYC, Intel Xeon).", "HSE06 single point, 2 runs (164 atoms): 415 to 482 s each on 16 vCPUs (AMD EPYC)."]}